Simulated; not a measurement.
{"formula": "InP", "space_group": "F-43m", "property": "the gap and the moments in a hybrid functional", "method": {"name": "a hybrid functional, starting from the crystal as relaxed in r²SCAN+rVV10", "program": "dft", "settings": {"hybrid": "B3LYP"}, "run_in": "B3LYP", "as_run": ["The DFT code calculated the crystal as relaxed in r²SCAN+rVV10, with no atom moved, in B3LYP, which has 20% exact exchange at every range, with parameters fitted to molecules."], "in_general": "Bands and any moments are made self-consistent in the hybrid from the ground state's magnetic order, with atoms held and without spin–orbit coupling. The less a crystal screens, the more exact exchange it needs. In our tests against 125 nonmagnetic solids' measured gaps, HSE06 was mostly nearer where PBE0 gave under 5 eV, which averaged 0.5 too wide. PBE0 was nearer above. Beyond 6.5 eV both fell short. The DFT code gives the levels and the moments, and our own scripts find the band edges among them."}, "notes": ["The DFT code calculated the crystal as relaxed in r²SCAN+rVV10, with no atom moved, in B3LYP, which has 20% exact exchange at every range, with parameters fitted to molecules."], "structure": {"cell": {"a": 5.886}, "sites": [["In", "4a", 0, 0, 0], ["P", "4c", 0.25, 0.25, 0.25]], "relaxed_in": "r²SCAN+rVV10", "starting_structure": "a measured one from the Crystallography Open Database"}, "values": {"band_gap_by_B3LYP_in_eV": 1.6}, "notes_on_the_results": {"notes": ["Band gap (B3LYP): 1.60 eV, direct, at Γ. r²SCAN+rVV10's own gap is 1.06 eV, and direct."]}, "run_times": {"this_calculation": ["B3LYP single point with band energies (2 atoms, 7×7×7 k-mesh, bands at 2 k-points): 7 s on 16 vCPUs (Intel Xeon)."]}}